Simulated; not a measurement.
{"formula": "SiC", "space_group": "P6_3mc", "property": "point defect", "of": {"defect": "Al on Si's site", "site": ["Si", "2b", "1/3", "2/3", 0.75]}, "method": {"name": "r²SCAN supercell at one k-point, searched from several starting structures in PBEsol, corrected for its size, and set against HSE06's band edges", "program": "VASP 6.6.1, with our DFT code for the band edges and the permittivity, and pydefect 0.10.1 for the correction", "known_error": "Twenty-four acceptors' levels were 0.26 eV from measured ones on average, and mostly too deep, and localised holes were up to 0.8 eV too deep; formation energies were 0.5 eV off for Schottky and Frenkel pairs, nearly all in halides, and a like calculation of neutral oxygen vacancies was 0.8 eV off."}, "notes": ["Only the nearest neighbours are listed, so longer bonds may be left out. An element's sites are numbered in the order in which the structure lists them. HSE06 often makes so wide a gap too narrow, by a few tenths of an eV or, in the widest, by over 2 eV, so levels may lie further from one edge or both than is given, and one just inside the true gap may be missed. The edges' error also passes into the formation energies of charged states, and of those with a shallow or localised carrier.", "The remaining notes are on the crystal's structure and ground state.", "The gap in r²SCAN is typically 20 to 30% too narrow, by our tests."], "caution": "Some of these results are doubtful; see the notes after them.", "values": {"host_band_gap_eV": 2.66, "stable_charges": [0, -1], "further_charges_may_be_stable": true, "transition_levels": [{"charges": "0/-1", "above_valence_band_eV": null, "below_conduction_band_eV": null}], "formation_energy_with_fermi_level_at_valence_band_top_eV": {"0": null, "-1": 2.18}, "formation_energy_with_fermi_level_in_mid_gap_eV": 0.85, "growth_for_these_energies": {"favours_the_defect": "most", "chemical_potentials_from_elements_at_0_K_eV": {"Al": -0.39, "Si": -0.6}, "in_equilibrium_with": ["elemental C", "solid Al₄C₃ from the Materials Project"]}, "unpaired_electrons": {"0": 1, "-1": 0}}, "structure": {"cell": {"a": 3.079, "c": 20.137}, "sites": [["Si", "2a", 0, 0, 0], ["Si", "2b", "1/3", "2/3", 0.1249], ["Si", "2b", "1/3", "2/3", 0.3751], ["Si", "2b", "1/3", "2/3", 0.75], ["C", "2a", 0, 0, 0.0938], ["C", "2b", "1/3", "2/3", 0.2186], ["C", "2b", "1/3", "2/3", 0.4688], ["C", "2b", "1/3", "2/3", 0.844]], "relaxed_in": "r²SCAN", "starting_structure": "a measured one from the Crystallography Open Database"}, "ground_state": {"method": "r²SCAN", "program": "our DFT code", "energy_above_hull_meV_per_atom": 0, "magnetic_order": "none"}, "notes_on_the_results": {"notes": ["Charges from +1 to −1 were calculated, in a supercell of 144 atoms whose images lie 9.2 Å apart. There, at one mean-value k-point, away from Γ, VASP relaxed 24 defect structures with PBEsol, and then, with r²SCAN, the best at each charge that the defect held. A relaxation stops, often at its first step in the second functional, once it is predicted to gain under 4 meV more in the first or 8 meV in the second, and that gain is counted. One that runs out of steps may have up to 50 meV left. The size correction (after Kumagai and Oba) uses a static permittivity of 9.8 to 10.1 by axis. Each of three sites of Si had its own search through the charges. The numbers here are for the site Si4, on which the defect costs least in r²SCAN, to within 0.05 eV, at a charge of 0. Of the four sites that Si has, only three were calculated.", "Aligned by the mean electrostatic potential, HSE06's valence-band top lies 0.49 eV below r²SCAN's, and its conduction-band bottom 0.02 eV above r²SCAN's, whose gap is 2.14 eV with the supercell's settings. Unless it is said below, a deep level stays put while those edges move, so its depth changes by that edge's shift.", "With r²SCAN, VASP also ran the states that are stable or nearly so in a larger supercell, of 304 atoms whose images lie 13.4 Å apart, but at a charge of 0, a carrier that was held in the first cell didn't stay localised there. So they all keep the first cell's energies, of which that state's is less sure than usual.", "It isn't known whether the defect can turn positive.", "At a charge of −1, it has 4 C at 1.97 Å, where Si had 4 C at 1.89 Å. At a charge of 0 the defect has the localised hole. 27% of its orbital is on one C, with 35% in all on four more C nearby. The first C's 3 bonds to Si, of 1.85 Å, lengthen by 0.02 Å, and its bond to Al, of 1.96 Å, lengthens by 0.10 Å.", "The following capture's numbers are only for information, and aren't settled, since the energy of one of its two charges isn't. At a charge of 0 the defect can capture an electron from the conduction-band bottom, which frees 2.08 eV. The atoms then move, by 0.7 amu^½ Å in mass-weighted distance, and give 0.29 eV to phonons, so the emission peaks at 1.79 eV. Of that relaxation, 0.06 eV is the correction for the cell's size, mostly for the ions' polarisation beyond it. The motion and its forces are only those within the cell. By the forces that set off that motion, the phonons' mean energy is 90 meV, and so the Huang–Rhys factor is 3.2. That makes the band 0.38 eV wide at half its height in the cold, and 0.39 eV at 300 K. The two states' parabolas cross 2.7 eV up, which is the classical barrier to capture without light. Any error in HSE06's gap passes into these energies.", "The levels on the other sites are only for information, and are from r²SCAN's energies, counted from HSE06's valence-band top. On Si2 it costs 0.03 eV more in mid-gap, and has (0/−1) at 0.60 eV. On Si3 it costs 0.05 eV more in mid-gap, and has (0/−1) at 0.59 eV.", "At a charge of 0 the hole was trapped only in the first supercell, so it may be shallow, and that charge's energy and levels aren't settled.", "These numbers aren't settled, and are only for information. With the Fermi level at the valence-band top, the formation energy came out at 1.60 eV at a charge of 0. A localised carrier's energy is from an orbital of the distorted cell without it, and moves with its band edge from r²SCAN to HSE06. Counted from the valence-band top, the runs put the level (0/−1) at 0.58 eV.", "With the Fermi level less than 0.48 eV below the conduction-band bottom its energy is below zero, so it would form until it had pushed the Fermi level back.", "The remaining notes are on the crystal's structure and ground state.", "One structure of this formula that might lie lower, SiC (a second form in space group R3m, with 98 atoms in its primitive cell), went uncalculated, so the energy above the hull may be too low."]}, "run_times": {"this_property": ["Our DFT code, r²SCAN single point (16 atoms, 128 k-points): 8 s on 4 vCPUs (AMD EPYC).", "Our DFT code, HSE06 single point (16 atoms, 128 k-points): 29 s on 16 vCPUs (AMD EPYC).", "Our DFT code, r²SCAN single point with band energies (16 atoms, 200 k-points, bands at 4 k-points): 8 s on 4 vCPUs (AMD EPYC).", "Our DFT code, r²SCAN DFPT Γ-point phonons, permittivity and Born charges with their ground state (16 atoms, 128 k-points, further k-points of its own for the field's response): 30 s on 16 vCPUs (AMD EPYC).", "pydefect, finite-size charge corrections, 36 runs: 2 to 13 s each on 4 vCPUs, summing to 2.0 min.", "Its runs, timed or not, include those on the perfect crystal, and any on an element, but not those behind its hull of competing phases."]}}